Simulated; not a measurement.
{"what": "The passage of one B atom through monolayer h-BN with a four-atom hole (one N and its three neighbours) whose 6 rim atoms each carry one H.", "series": ["Non-metal atoms through monolayer h-BN with a four-atom hole (one N and its three neighbours) whose 6 rim atoms each carry one H (the atom changes)", "B atoms through openings in monolayer h-BN (the opening changes)"], "method": "Plane-wave PAW DFT in VASP 6.6.1, with Gaussian smearing of 0.01 eV, and a correction of the energy for the cell's dipole. Structures, and every value that names no other method, are from r²SCAN+rVV10 on Γ alone, at its own lattice constant. Structures, paths and vibrations are on quicker settings (450 eV, coarser grids and softer datasets), and the values under energies are single points at 500 eV. At each minimum and top the next lower total moment was tried too. So was the next higher, if the free guest and the empty sheet have that much, if moments were opposed, or if the gap for turning a spin was under 1.2 eV. Where a low-lying state had two or more unpaired electrons on separate atoms, one start with those opposed was tried as well. The values of HSE06+D3(BJ), rev-vdW-DF2, RPBE+D3(0) are single points at those structures, from r²SCAN+rVV10's lowest spin state and any of another total within 0.4 eV, and not their own minima or saddles. D3 is added by the library dftd3, with no three-body term. The periodic cell is neutral, with one guest, and the sheet free-standing, with no substrate or field. Spin is collinear, with no spin–orbit coupling. Energies are static, with no zero-point or thermal terms, except where they say so.", "search": "The learned potential PET-MAD-S 1.6 proposed the structures: it dropped the atom on up to ten spots of each face (or of one, where they're alike) and put it at 16 random places in the sheet, all within 3.1 Å of the defect's middle. The minima and tops given here were then relaxed in r²SCAN+rVV10, with every atom free and the cell fixed, by our own optimiser. A hop's images were roughly relaxed across it, each with a spring to its proposed place, and its saddle was then converged with no spring. A saddle's order was tested only in the guest's own vibrations. The atom was also dropped into the widest channel in r²SCAN+rVV10 itself, and straight over the potential's best landing if that lay within the sheet and no other drop had reached it. The path is the lowest over all those hops, which may be joined through copies by symmetry. Hops that looked far lower than the highest weren't climbed. No path was tried on which the atom stays behind in place of one of the sheet's, or carries one away, so a lower route may exist.", "lab_check": "This kind missed its only measured barrier: r²SCAN+rVV10 gives 4.2 eV for H through flat graphene, four times the 1.0 eV that one lab infers for it (Sun et al., arXiv:1912.09220), perhaps of another process. H's binding to graphene is within 3% of a value inferred from its lifetime on graphite, and Si's bond in graphene's vacancy within 4% of its imaged length. Six of seven observed sites or moments are right. The exception is H on h-BN, which is seen on B in a thin film, and here rests unbonded. Nothing is checked for the chalcogenides, or for a barrier at a defect.", "known_errors": "The search can miss a lower path or minimum. Two random cases that were searched again, harder and from another seed, gave the same within 1 meV, which is too few to say how often. The cell's size is still untested for atoms. The other functionals are at the main one's lattice constant, so part of their spread is strain. In graphene and h-BN, RPBE gains about 0.8 eV for each Å by which the sheet's bonds lengthen in all, which can be most of a low barrier, and rev-vdW-DF2 a third of that. ", "definitions": "A minimum counts if the guest has pulled none of the sheet's atoms from its place and lies within 3.9 Å of the defect's axis, or else only where no other was found. A landing is the lowest such one that an atom dropped from that side relaxed into, which can lie within the sheet, or any lower one on the paths at over 0.5 Å from the middle on that side, if the way from there has the same top. A barrier is the path's top over that landing, so it leaves out the energy to get away again afterwards. The binding energy is the free atom's and the empty sheet's, less that of the deepest minimum that counts, which needn't lie on the path. A height is over the sheet's middle plane, as that lies about the atom. ", "empty_sheet": {"cell": "B33N35H6", "lattice_constant_A": 2.498, "faces_are_alike": true, "widest_straight_channel_radius_to_the_nuclei_A": 1.78, "buckling_A": 1.87, "cell_moment_muB": 0, "gap_between_the_cells_levels_at_Γ_eV": {"r²SCAN+rVV10": 4.97, "HSE06+D3(BJ)": 5.49}, "about": "It was relaxed from the lowest form that an earlier search, in our DFT code, had found from starts near the plain cut. One whose atoms have hopped to other sites could be lower.", "largest_move_as_the_opening_relaxed_A": 1.53}, "free_atom_moment_muB": {"r²SCAN+rVV10": 1.0, "HSE06+D3(BJ)": 1.0, "rev-vdW-DF2": 1.0, "RPBE+D3(0)": 1.0}, "outcome": "From above the atom relaxes as far as it does from below, so no barrier was found on the way in. What holds it back is the depth of its minimum. Another drop stopped further out, at a height of 1.8 Å and 1.7 eV higher in r²SCAN+rVV10, and the hop in from there wasn't climbed. In r²SCAN+rVV10 the opening holds the atom 1.8 eV more tightly than the perfect sheet's face does, so getting away costs more than passing. The guest is one of the sheet's own elements, so it can fill an empty site, or change places with one of the sheet's atoms. Only its own passage was searched, and such an exchange may be far easier, so no rate is given.", "energies": {"barrier_from_above_eV": {"r²SCAN+rVV10": 0.0}, "binding_energy_eV": {"r²SCAN+rVV10": 2.48, "HSE06+D3(BJ)": 2.42, "rev-vdW-DF2": 2.44, "RPBE+D3(0)": 2.41}, "deepest_minimum_over_an_adatom_on_the_perfect_sheet_eV": {"r²SCAN+rVV10": -1.85, "HSE06+D3(BJ)": -1.82, "rev-vdW-DF2": -1.79, "RPBE+D3(0)": -1.84}}, "landing_from_above": {"nearest_neighbours_A": {"N": [1.37], "B": [1.66]}, "moment_in_the_guest's_paw_sphere_muB": 0.34, "guest_bader_charge_e": 0.67, "largest_move_of_a_sheet_atom_A": 2.6, "sheet_bonds_opened": ["B–N from 1.44 to 2.76 Å"], "cell_moment_muB": {"r²SCAN+rVV10": 1.0, "HSE06+D3(BJ)": 1.0, "rev-vdW-DF2": 1.0, "RPBE+D3(0)": 1.0}, "gap_between_the_cells_levels_at_Γ_eV": {"r²SCAN+rVV10": 2.13, "HSE06+D3(BJ)": 2.73}}, "held_in_the_widest_channel": {"about": "In r²SCAN+rVV10 on the quicker settings, with the atom held at the height at which that is narrowest, and all else roughly relaxed on a spring. It needn't be a minimum or a saddle.", "over_the_free_atom_eV": -0.02}, "lower_minimum_with_an_atom_of_the_sheet_out_of_its_place": {"under_the_deepest_that_counts_on_the_quicker_settings_eV": 2.14, "height_A": 0.43, "from_the_axis_A": 1.45, "nearest_neighbours_A": {"H": [1.21], "N": [1.49, 1.61]}, "sheet_bonds_opened": ["H–N from 1.01 to 2.35 Å"]}, "structures": {"about": "Cartesian positions in Å, from r²SCAN+rVV10, of the guest and then of 24 of the sheet's atoms about its way.", "cell": [[14.99, 0.0, 0.0], [-7.495, 12.982, 0.0], [0.0, 0.0, 14.0]], "empty": ["B -2.49 2.89 -0.25", "N -1.26 2.26 -0.65", "N -2.49 4.33 -0.12", "N 1.31 -2.20 0.04", "N 2.56 -0.04 -0.02", "B 0.00 2.96 -0.66", "N 1.26 2.32 -0.93", "B -1.24 5.06 -0.17", "N 0.00 4.36 -0.33", "B 2.53 -1.46 0.01", "B 2.51 2.92 -0.55", "N -4.99 -0.01 0.12", "N -3.77 -2.18 0.33", "B -3.75 0.71 0.25", "N -2.59 -0.04 0.66", "N -3.71 2.14 0.00", "B -2.56 -1.48 0.67", "N -1.39 -2.25 0.94", "H -0.58 -1.80 1.33", "H -1.76 0.47 0.91", "H -1.29 1.28 -0.89", "H 1.27 1.39 -1.31", "H 1.70 0.47 0.15", "H 0.45 -1.71 -0.14"], "landing_from_above": ["B -1.95 2.21 -1.75", "B -2.72 2.84 -0.43", "N -0.74 2.50 -2.31", "N -2.56 4.29 -0.27", "N 1.29 -2.24 -0.24", "N 2.53 -0.06 -0.26", "B 0.25 3.11 -1.41", "N 1.50 2.44 -1.31", "B -1.29 4.99 -0.40", "N 0.01 4.33 -0.67", "B 2.50 -1.49 -0.18", "B 2.60 2.95 -0.55", "N -5.04 -0.03 0.42", "N -3.80 -2.20 0.47", "B -3.80 0.70 0.41", "N -2.59 -0.04 0.58", "N -3.79 2.14 0.26", "B -2.57 -1.47 0.64", "N -1.36 -2.23 0.81", "H -0.52 -1.75 1.06", "H -1.72 0.48 0.64", "H -0.43 2.11 -3.20", "H 1.61 1.58 -1.82", "H 1.66 0.43 -0.26", "H 0.43 -1.77 -0.48"]}, "run_times": ["r²SCAN+rVV10 relaxations of the perfect sheet's unit in VASP, at eight lattice constants (2 atoms): 412 s on 8 vCPUs (AMD EPYC).", "r²SCAN+rVV10 relaxation in VASP, with any trials of other spin states, 11 runs (74 to 75 atoms): 280 to 15,705 s each on 16 vCPUs (AMD EPYC, Intel Xeon).", "a search for resting places and paths, by the learned potential PET-MAD-S 1.6 (75 atoms): 248 s on 8 vCPUs (Intel Xeon).", "r²SCAN+rVV10 relaxation of one image across its path, in VASP (75 atoms): 2,548 s on 16 vCPUs (AMD EPYC).", "single points in VASP, with any trials of other spin states, by r²SCAN+rVV10, rev-vdW-DF2, RPBE+D3(0), 2 runs (74 to 75 atoms): 448 to 1,035 s each on 16 vCPUs (AMD EPYC).", "single points in VASP, with any trials of other spin states, by r²SCAN+rVV10, HSE06+D3(BJ), 2 runs (74 to 75 atoms): 251 to 970 s each on 32 vCPUs (AMD EPYC, Intel Xeon).", "single points in VASP, with any trials of other spin states, by r²SCAN+rVV10, rev-vdW-DF2, RPBE+D3(0) (1 atoms): 561 s on 8 vCPUs (AMD EPYC).", "single points in VASP, with any trials of other spin states, by r²SCAN+rVV10, HSE06+D3(BJ) (1 atoms): 207 s on 8 vCPUs (AMD EPYC).", "single points in VASP, with any trials of other spin states, by r²SCAN+rVV10 (1 atoms): 112 s on 8 vCPUs (AMD EPYC)."]}